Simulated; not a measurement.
{"formula": "TbCoGa", "space_group": "Pnma", "property": "plasma frequency and Fermi velocity", "method": {"name": "r²SCAN", "program": "Our DFT code and BoltzTraP2 26.3.1", "known_error": "In our tests on 28 metals, its plasma frequencies missed the measured ones by 13% in the median and were mostly too high, most of all in the magnets Fe and FeSn, at 1.7 and 2.6 times the measured."}, "notes": ["BoltzTraP2 interpolated the bands from 1008 irreducible k-points. The sums over the Fermi surface are at 300 K, without spin–orbit coupling. The plasma frequency is Drude's, unscreened. All electrons are taken to have one mean free path λ, which isn't calculated. Correlations that make electrons heavier are left out.", "These are the figures of the magnetic order that is given, and can change much with that order.", "The remaining notes are on the crystal's structure and ground state.", "Tb is calculated as trivalent, with its 4f electrons held in the core, so their moment and levels are left out. Its PAW file is pslibrary's, regenerated with an added f projector that was set by agreement with VASP.", "r²SCAN puts the magnetic metals Cr, Fe and Co too low in energy beside many of their compounds, so one that has been made can seem unstable, most of all where that element is among its competing phases.", "r²SCAN can give a metal moments that are too large, or that the real one lacks, and can choose the wrong order."], "caution": "The crystal's structure or ground state is in some doubt; see the notes after the results.", "values": {"plasma_frequency_eV": 1.89, "rms_fermi_velocity_1e5_m_per_s": 2.25, "resistivity_times_mean_free_path_1e-16_ohm_m2": 33.5, "lowest_plasma_frequency_eV": 1.34, "highest_plasma_frequency_eV": 2.19, "resistivity_times_mean_free_path_along_best_axis_1e-16_ohm_m2": 26.1, "resistivity_times_mean_free_path_along_worst_axis_1e-16_ohm_m2": 64.7}, "structure": {"cell": {"a": 6.738, "b": 4.131, "c": 7.613}, "sites": [["Tb", "4c", 0.025, 0.25, 0.1846], ["Co", "4c", 0.2744, 0.25, 0.8786], ["Ga", "4c", 0.154, 0.25, 0.5612]], "relaxed_in": "r²SCAN", "starting_structure": "a calculated one from the Materials Project"}, "ground_state": {"method": "r²SCAN", "program": "our DFT code", "energy_above_hull_meV_per_atom": 100, "magnetic_order_without_4f_moments": "antiferromagnetic"}, "notes_on_the_results": {"notes": ["The plasma frequency is 2.19 eV along b, 2.05 along a and 1.34 along c, with a root mean square of 1.89. On their own k-mesh, these sums have 0.48 states per eV and atom at the Fermi level.", "The resistivity times λ is 26.1 × 10⁻¹⁶ Ω m² along b, 27.9 along a and 64.7 along c, with a harmonic mean of 33.5.", "The remaining notes are on the crystal's structure and ground state.", "Another structure of this formula, one from OQMD in space group Pnma too but with its atoms arranged differently, lies 67 meV per atom below the crystal.", "In its magnetic order, a distortion strains the crystal by up to 0.4% and shifts atoms by up to 0.01 Å, which is averaged out in the structure that is given."]}, "run_times": {"this_property": ["Our DFT code, r²SCAN single point with band energies, 10 runs (24 atoms, 240 k-points, spin-polarised): from 89 s (bands at 57 k-points) to 4.3 min (bands at 336 k-points) on 16 vCPUs (AMD EPYC), summing to 26 min.", "BoltzTraP2, band interpolation and Boltzmann transport, 4 runs (24 atoms): from 5 s (24 bands, 57 irreducible k-points) to 9 s (26 bands, 1,008 irreducible k-points) on 4 vCPUs (Intel Xeon), summing to 26 s.", "Together these used 6.9 vCPU-hours."]}}